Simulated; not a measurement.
{"formula": "TaCo4Pd", "space_group": "F-43m", "property": "magnetocrystalline anisotropy and orbital moments", "method": {"name": "r²SCAN with spin–orbit coupling, by second variation with a local stand-in for r²SCAN's exchange–correlation kernel in the spins' response", "program": "dft", "known_error": "We haven't tested its orbital moments against measurements."}, "notes": ["Orbital moments are means over a site's atoms, within atomic spheres, in second variation, and positive where parallel to the atom's spin.", "The finest k-mesh has 512 points, with 53 empty bands and a smearing of 0.1 eV.", "The remaining notes are on the crystal's structure and ground state.", "r²SCAN puts the magnetic metals Cr, Fe and Co too low in energy beside many of their compounds, so one that has been made can seem unstable, most of all where that element is among its competing phases.", "r²SCAN can give a metal moments that are too large, or that the real one lacks, and can choose the wrong order."], "structure": {"cell": {"a": 6.691}, "sites": [["Ta", "4a", 0, 0, 0], ["Co", "16e", 0.6256, 0.6256, 0.6256], ["Pd", "4c", 0.25, 0.25, 0.25]], "relaxed_in": "r²SCAN", "starting_structure": "a calculated one from the Alexandria database"}, "values": {"anisotropy_constant_MJ_per_m3": null, "spin_magnetisation_T": 0.98, "orbital_moments_μB": {"spins along a": {"Ta": -0.024, "Co": 0.088, "Pd": -0.005}}}, "ground_state": {"method": "r²SCAN", "program": "dft", "energy_above_hull_meV_per_atom": 30, "magnetic_order": "ferromagnetic"}, "notes_on_the_results": {"notes": ["Spin–orbit coupling is added to the collinear state by second variation. In r²SCAN the spin moments within atomic spheres are Ta −0.44, Co 1.83, Pd 0.03 μB.", "The crystal and its order are cubic, so to second order in the coupling no direction is favoured. The fourth-order constant that is left isn't calculated. In a metal it is usually some hundredths of a MJ/m³, but can be much more where an atom has a large orbital moment."]}, "run_times": {"this_property": ["r²SCAN single point with force-theorem magnetic anisotropy (6 atoms, 8×8×8 k-mesh, spin-polarised): 46 s on 4 vCPUs (AMD EPYC)."]}}